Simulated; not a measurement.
{"formula": "Ti2V(PO4)3", "space_group": "R-3c", "property": "relaxed structure and formation energy", "method": {"name": "r²SCAN+U (U = 1.4 eV on Ti and 1 eV on V)", "program": "dft", "known_error": "On oxides and halides with a U in our tests, it missed measured formation enthalpies by 0.03 eV per atom and volumes by 1% on average. Its competing phases and elements may have used any of our builds. Put on one zero, their energies agreed within 0.13 meV per atom in nine of ten, but about one magnetic run in fifty ended in another state."}, "notes": ["A learned potential took the relaxation's first steps, and DFT finished it. No distortion of lower symmetry was looked for, except any that an order of spins or orbitals brings, so the crystal may be unstable against one.", "The hull is built from a list of measured and predicted phases of these elements, in the same method. Most of those were relaxed by a learned potential and then loosely by DFT, which in a few left the potential's cell as it was.", "The energies of the metals with a U, and of O₂, F₂ and Cl₂, each have a shift that is fitted to measured formation enthalpies.", "A label such as O1 counts that element's sites, in the structure's order.", "The formation energy is relative to Ti's fitted energy, V's fitted energy, black P (measured enthalpies usually start from red P or else from white P, which lies higher) and O₂'s fitted energy.", "Our list of phases has no other structure of this formula, so none was compared.", "The relaxed crystal is itself among the listed phases, one from the Materials Project.", "In our tests on oxides, the gap in r²SCAN with a U missed measured ones by 0.5 eV on average, and was about as often too wide as too narrow.", "r²SCAN+U can choose the wrong magnetic order, or give one to a crystal that really has none."], "caution": "Some of these results are doubtful; see the notes after them.", "structure": {"cell": {"a": 8.616, "c": 20.692}, "sites": [["Ti", "12c", 0, 0, 0.1436], ["V", "6b", 0, 0, 0], ["P", "18e", 0.2939, 0, 0.25], ["O", "36f", 0.0062, 0.1964, 0.3105], ["O", "36f", 0.0185, 0.1847, 0.9235]], "relaxed_in": "r²SCAN+U (U = 1.4 eV on Ti and 1 eV on V)", "before_relaxation": {"source": "a calculated one from the Materials Project", "space_group": "R-3c", "cell": {"a": 8.702, "c": 20.882}, "sites": [["Ti", "12c", 0, 0, 0.1436], ["V", "6b", 0, 0, 0], ["P", "18e", 0.2926, 0, 0.25], ["O", "36f", 0.007, 0.1958, 0.3104], ["O", "36f", 0.0195, 0.1861, 0.9235]]}}, "values": {"formation_energy_eV_per_atom": -2.765, "energy_above_hull_meV_per_atom": 15, "band_gap_eV": 0.22, "gap_is_direct": true, "least_direct_gap_eV": 0.22, "density_g_per_cm3": 3.23, "volume_Å3_per_atom": 12.32, "magnetic_order": "ferrimagnetic", "kind_of_order_is_decided_in_this_method": false, "net_moment_μB_per_formula_unit": 2.0, "dimensions_of_bonding": 3, "is_polar": false, "nearest_neighbours_Å": {"P–O": 1.52, "Ti–O": 1.92, "V–O": 2.19}, "neighbours": {"Ti": "6 O (3 at 1.92 and 3 at 2.06 Å) [TiO₆ octahedron, angles 79 to 98°]", "V": "6 O at 2.19 Å", "P": "4 O (2 at 1.52 and 2 at 1.54 Å)", "O1": "1 P at 1.52 Å and 1 Ti at 1.92 Å (P–O–Ti 154°)", "O2": "1 P at 1.54 Å, 1 Ti at 2.06 Å and 1 V at 2.19 Å"}, "shortest_distances_of_other_pairs_Å": {"Ti–V": 2.97}, "lowest_mixture_of_other_formulas": [{"formula": "TiPO4", "space_group": "Cmcm", "share_of_atoms": 0.667, "formation_energy_eV_per_atom": -2.883, "structure_is_from": "the Materials Project"}, {"formula": "VPO4", "space_group": "Cmcm", "share_of_atoms": 0.333, "formation_energy_eV_per_atom": -2.574, "structure_is_from": "the Materials Project"}], "energy_above_that_mixture_meV_per_atom": 15}, "notes_on_the_results": {"notes": ["Through its 6 O, Ti shares a face with 1 V, and corners with 6 P. Through its 6 O, V shares faces with 2 Ti, and corners with 6 P. Through its 4 O, P shares corners with 4 Ti and 2 V.", "The magnetic order is undecided, since the lowest states are too close to rank with confidence.", "Occupations of the d shells' natural orbitals, out of 1 for each spin, with U = 1.4 eV on Ti and 1 eV on V: Ti, majority 0.57, 0.24 × 2, 0.14 × 2 and minority 0.23 × 2, 0.13 × 2, 0.10; V, majority 0.99 × 2, 0.96, 0.12 × 2 and minority 0.10 × 2, 0.03, 0.02 × 2.", "The electrons with a U may settle in several states, and this is the lowest that a search found in this cell.", "The band gap is direct, at a point near k = (0, 0, 0.98). Both edges of the gap belong to the minority spin. Here k is in the reciprocal axes of the conventional cell."]}, "run_times": {"relaxation_and_ground_state": ["The learned potential PET-OMat, first guess at the structure, which DFT may not use (36 atoms): 14 s on 4 vCPUs (AMD EPYC).", "r²SCAN+U single point, 4 runs (36 atoms, spin-polarised): from 13 s (16 k-points, light settings) to 30 s (3×3×3 k-mesh) on 4 vCPUs (AMD EPYC), summing to 84 s.", "r²SCAN+U single point, 14 runs (spin-polarised): from 10 s (36 atoms, 50 k-points, light settings) to 60 s (72 atoms, 32 k-points, light settings) on 16 vCPUs (AMD EPYC), summing to 6.2 min.", "r²SCAN+U search for the lowest filling of the orbitals, 2 runs (36 atoms, 9 k-points, spin-polarised, light settings): 14 s to 2.9 min each on 4 vCPUs (AMD EPYC).", "r²SCAN+U relaxation, 3 runs (spin-polarised, 6 steps): from 24 s (36 atoms, 50 k-points) to 71 s (72 atoms, 24 k-points) on 16 vCPUs (AMD EPYC), summing to 2.1 min.", "r²SCAN+U single point (36 atoms, 50 k-points, light settings): 35 s on 4 vCPUs (AMD EPYC).", "r²SCAN+U single point (72 atoms, 32 k-points, spin-polarised, light settings): 1.9 min on 16 vCPUs (AMD EPYC).", "r²SCAN+U single point with band energies, 2 runs (36 atoms, 108 k-points, spin-polarised): 33 s (bands at 19 k-points) and 42 s (bands at 61 k-points) on 16 vCPUs (AMD EPYC).", "Together these used 3.4 vCPU-hours."]}}